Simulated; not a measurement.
{"formula": "Ag2SeO4", "space_group": "Fddd", "property": "dielectric response", "method": {"name": "r²SCAN perturbation theory, at 0 K", "program": "dft", "known_error": "In our tests against measurements, in r²SCAN, electronic permittivities under 5, in transition metals' compounds, were typically 10% off (4 crystals), and static ones under 20 were 4% off (85, mostly measured at room temperature)."}, "notes": ["In our tests on crystals that have gaps under 1.5 eV and no Pb or Bi, the electronic permittivity was up to 40% off.", "The indices and the reflectance, at normal incidence, hold well below the gap and above the vibrations, and the polarisability is by Clausius and Mossotti's relation. A single permittivity is a mean over directions, and the single index and the reflectance follow from the mean electronic permittivity. The principal indices are listed lowest first, and the birefringence is their spread.", "Tensors have x along a and y in the plane of a and b, and a Born tensor is that of the atom at its site's listed position, with a row for each direction of the field.", "The listed frequencies are harmonic, at Γ and transverse, with each degenerate set given once. Stability away from Γ wasn't calculated.", "The remaining notes are on the crystal's structure and ground state.", "r²SCAN puts Cu's and Ag's filled d levels too high, so such a compound's gap is typically 0.8 to 1.5 eV too narrow, and can close."], "caution": "Some of these results are doubtful; see the notes after them.", "structure": {"origin_choice": 2, "cell": {"a": 5.818, "b": 11.063, "c": 12.824}, "sites": [["Ag", "16f", 0.125, 0.427, 0.125], ["Se", "8a", 0.125, 0.125, 0.125], ["O", "32h", 0.0347, 0.2856, 0.4492]], "relaxed_in": "r²SCAN", "starting_structure": "a measured one from the Crystallography Open Database"}, "values": {"static_permittivity": 9.69, "electronic_permittivity": 3.89, "ionic_permittivity": 5.79, "refractive_index": 1.97, "principal_refractive_indices": [1.951, 1.978, 1.99], "birefringence": 0.039, "reflectance_below_the_gap": 0.107, "electronic_polarisability_Å3_per_formula_unit": 12.1, "static_permittivity_tensor": [[11.7, 0, 0], [0, 10.9, 0], [0, 0, 6.53]], "electronic_permittivity_tensor": [[3.91, 0, 0], [0, 3.81, 0], [0, 0, 3.96]], "born_charges_e": [{"site": "Ag", "mean": 1.39, "tensor": [[1.3, 0, -0.04], [0, 1.35, 0], [-0.11, 0, 1.53]]}, {"site": "Se", "mean": 3.37, "tensor": [[3.14, 0, 0], [0, 3.79, 0], [0, 0, 3.17]]}, {"site": "O", "mean": -1.54, "tensor": [[-1.44, 0.47, -0.37], [0.46, -1.63, 0.21], [-0.45, 0.34, -1.56]]}], "infrared_active_frequencies_cm-1": [41, 77, 86, 92, 100, 178, 189, 198, 359, 385, 393, 804, 805, 806], "permittivity_that_each_adds": [0.94, 0.05, 1.87, 0.14, 1.37, 0.33, 0.08, 0.0, 0.14, 0.26, 0.19, 0.15, 0.15, 0.13], "other_optical_frequencies_cm-1": [34, 34, 45, 50, 64, 64, 71, 92, 101, 137, 149, 192, 223, 292, 302, 341, 368, 397, 407, 414, 790, 801, 808, 835, 835], "highest_polar_longitudinal_frequency_cm-1": 853}, "ground_state": {"method": "r²SCAN", "program": "dft", "energy_above_hull_meV_per_atom": 0, "magnetic_order": "none"}, "notes_on_the_results": {"notes": ["The least direct gap is only 1.11 eV in r²SCAN, whose gaps are usually too narrow, so the electronic permittivity and the figures that follow from it may be too large. In our tests r²SCAN's ε∞ was 7% above measurement in GaAs, but 29% in Cu₂O, whose band edge has d states.", "Of the 5.79 that the ions add to the mean permittivity, 1.87 comes from the vibration at 86 cm⁻¹ (kinetic energy 41% O, 35% Ag and 24% Se), 1.37 from that at 100 cm⁻¹ (50% Ag, 28% O and 22% Se) and 0.94 from that at 41 cm⁻¹ (68% Ag and 24% O). The polar vibrations' mean frequency, weighted by what each adds and taken over inverse squares, is 76 cm⁻¹.", "The lowest optical vibration's kinetic energy is 70% Ag, 16% Se and 14% O, and the highest one's 78% O and 22% Se.", "The structure's symmetry forbids piezoelectricity.", "The remaining notes are on the crystal's structure and ground state.", "Its cell's b ends 6% longer than in the measured structure from which it began, which is beyond the usual error."]}, "run_times": {"this_property": ["r²SCAN DFPT Γ-point phonons, permittivity and Born charges with their ground state (14 atoms, 108 k-points, further k-points of its own for the field's response): 81 s on 16 vCPUs (AMD EPYC)."]}}